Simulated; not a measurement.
{"formula": "BaPb3Cl8", "space_group": "I4/mmm", "property": "band gap", "method": {"name": "HSE06, without phonons or spin–orbit coupling, but for the values that name the coupling", "program": "dft", "known_error": "In our tests on ten halides of Tl or Pb, HSE06 without spin–orbit coupling missed the measured gap by 0.3 eV on average, either way."}, "notes": ["The change that spin–orbit coupling makes to the gap is from HSE06 made self-consistent with it.", "In our tests on five halides of Tl or Pb, HSE06's gap with the coupling was 0.4 to 1.0 eV narrower than the measured one.", "Coordinates of k are in the reciprocal axes of the conventional cell."], "values": {"band_gap_eV": 4.29, "gap_type": "indirect", "valence_top_at": "zone-boundary point k = (0.5, 0.5, 0)", "conduction_bottom_at": "zone-boundary point k = (0, 0, 1)", "least_direct_gap_eV": 4.74, "least_direct_gap_at": "zone-boundary point k = (0, 0, 1)", "band_gap_with_spin_orbit_eV": 3.82, "least_direct_gap_with_spin_orbit_eV": 4.29}, "structure": {"cell": {"a": 7.043, "c": 14.073}, "sites": [["Ba", "2a", 0, 0, 0], ["Pb", "2b", 0, 0, 0.5], ["Pb", "4d", 0, 0.5, 0.25], ["Cl", "16m", 0.2443, 0.2443, 0.3723]], "relaxed_in": "r²SCAN+rVV10", "starting_structure": "a calculated one, made by putting other elements into a structure from the Materials Project or the Crystallography Open Database and relaxing it with the learned potential PET-OMat"}, "ground_state": {"method": "r²SCAN+rVV10", "program": "dft", "energy_above_hull_meV_per_atom": 35, "band_gap_eV": 3.67, "band_gap_with_spin_orbit_eV": 3.2, "magnetic_order": "none"}, "run_times": {"this_property": ["HSE06 single point with band energies (12 atoms, 16 k-points, bands at 2 k-points): 14 s on 16 vCPUs (Intel Xeon).", "HSE06 single point (12 atoms, 16 k-points): 11 s on 16 vCPUs (Intel Xeon).", "HSE06+SOC single point (12 atoms, 16 k-points): 80 s on 16 vCPUs (Intel Xeon).", "Together these used 28 vCPU-minutes."]}}